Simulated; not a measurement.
{"step": "NH2* + O* → NH* + OH*", "face": "Ni(111)", "about": "Part of a network of reactions for the thermal atomic layer deposition of Ni on itself. The slab was cut from the crystal at rev-vdW-DF2's lattice (a = 3.497 Å), and is 6.1 Å thick, with its lowest 50% of atoms held. It's a magnet in rev-vdW-DF2, with up to 0.7 μB on an atom, and the learned potentials that proposed its structures take no spin. In rev-vdW-DF2's tests of this slab with Cl, CO and an adatom, a finer k-mesh than the energies' moved an energy of adsorption by up to 0.01 eV (0.8%), a wider cell (where the site was the same) by 0.007 eV (0.4%), and more held layers by 0.01 eV (0.6%), where the percentages are of those energies' mean size. r²SCAN+rVV10 makes the clean slab a stronger magnet than rev-vdW-DF2 does (0.81 μB an atom against 0.65), and can stand apart on it: counted from CH₄ and H₂, it puts a C atom 0.48 eV higher, against at most 0.13 on the pure metals without spin.", "method": "Plane-wave PAW DFT in our DFT code. rev-vdW-DF2 made the structures and vibrations, from starts that learned potentials proposed, and r²SCAN+rVV10, optB88-vdW and RPBE are single points on those structures. optB88-vdW is close kin to rev-vdW-DF2, so their agreement shows little, and RPBE has no dispersion, so it binds large fragments too weakly. A star marks what is adsorbed. Each fragment is alone in its cell on a clean face, where a film that grows is crowded and rough. Energies are electronic, with no zero-point energy unless they say so. The slab is Ni64, with its lowest 32 atoms held, in a cell of 0.85 nm² by 22.5 Å, with a dipole correction. Its k-mesh is 2×2 shifted for structures and 3×3 shifted for energies, which are extrapolated from a Gaussian smearing of 0.2 eV. Each energy had a search for lower electronic states. rev-vdW-DF2's also tested for a magnet, and the other methods have spin only where it found one. Wavenumbers are with the slab held still, so by the reduced mass the stretch of a bond to one of its atoms is too low, by up to about half where that atom is much the lighter. Reactants and products are each at their lowest found, and apart, from runs that aren't among those timed here. Atoms count as bonded within 1.22 times the sum of their covalent radii plus 0.1 Å, and hollows of different stacking aren't told apart.", "search": "The learned potential PET-MAD began 18 scans and 40 guesses with the bonds half made, and refined the lowest, which it also tried at 24 other places. Another learned potential climbed from 32 copies of the lowest tops. DFT tried 2 of the lowest paths, and a lower one may exist. Moves between sites and conformers are taken to be faster than the step. One calculator jumped between all these structures, which is the likely cause of any warning on its trajectory's energy.", "known_errors": ["Against 15 barriers of small molecules on Ru, Rh, Ir and NiAl, derived from measurements (three are those of functionals that match molecular beams, one of them RPBE), the mean absolute error was 0.41 eV (46% of the mean size) in rev-vdW-DF2, 0.50 (55%) in r²SCAN+rVV10, 0.35 (39%) in optB88-vdW and 0.16 (18%) in RPBE. On average rev-vdW-DF2 put the 7 from the gas 0.56 eV (77%) too low, the 5 splittings on the surface 0.29 eV (31%) too low and the 3 recombinations 0.28 eV (22%) too high. In rev-vdW-DF2, 29 differences between them of over 0.2 eV (0.87 on average) were 58% off, and 86% had the right sign. So rev-vdW-DF2 missed our pass mark (0.2 eV and 25%, with differences under 50% off and 85% right in sign). RPBE met it. Trends between faces are barely tested. No measured case had a halogen, a precursor or a large ligand, or was on Mo or a silicide.", "A random 162 steps were searched again on PET-MAD alone, about three times as hard and from another seed. In rev-vdW-DF2 its top was over 0.1 eV lower (about 14% of a typical barrier) in 24, and that much higher in 11. Only 10 of the lower ones were converged saddles that lead to the products, and those were at most 0.5 eV lower.", "As a test of the program alone, VASP made r²SCAN+rVV10 single points on the same structures for 1099 steps of smaller fragments without spin. Its barriers differed from our DFT code's by a mean 0.004 eV (0.6% of their mean size), and by at most 0.03."], "outcome": "The top is a saddle that was converged on DFT's forces, with a negative curvature along its mode. DFT relaxations from its two sides gave the structures before and after it. Those could stop at 0.05 eV/Å, so either may be a shelf and no true minimum.", "top_above_the_reactants_eV": {"rev-vdW-DF2": 1.0, "r²SCAN+rVV10": 0.85, "optB88-vdW": 1.06, "RPBE": 1.11, "range": "0.26 eV, 26% of their mean size (0.21 eV without RPBE)"}, "reaction_energy_eV": {"rev-vdW-DF2": -0.16, "r²SCAN+rVV10": -0.28, "optB88-vdW": -0.13, "RPBE": -0.05, "range": "0.23 eV, 148% of their mean size (0.15 eV without RPBE)", "signs": "agree"}, "rates": {"about": "By transition-state theory, at kT/h over the highest in free energy of the top and the two sides, with no tunnelling, diffusion or count of equivalent paths. Where two fragments meet, a constant is per site, and is to be multiplied by both coverages. The adsorbate's atoms vibrate harmonically on a rigid slab, with imaginary modes and those under 50 cm⁻¹ raised to that, which understates the entropy of what is loosely bound.", "°C": [200, 300, 400], "forward": {"rev-vdW-DF2_zero_point_change_to_the_top_eV": -0.18, "rev-vdW-DF2_prefactor_over_the_top_at_300_°C_per_s": "7.0e+12", "log10_rate_constant_per_s": {"rev-vdW-DF2": [4.0, 5.6, 6.7], "r²SCAN+rVV10": [5.6, 6.9, 7.8], "optB88-vdW": [3.4, 5.1, 6.3], "RPBE": [2.9, 4.7, 5.9], "range": [2.7, 2.2, 1.9], "range_without_RPBE": [2.2, 1.8, 1.5]}}, "backward": {"rev-vdW-DF2_zero_point_change_to_the_top_eV": -0.14, "rev-vdW-DF2_prefactor_over_the_top_at_300_°C_per_s": "7.9e+12", "log10_rate_constant_per_s": {"rev-vdW-DF2": [2.0, 3.9, 5.3], "r²SCAN+rVV10": [2.3, 4.2, 5.5], "optB88-vdW": [1.6, 3.6, 5.0], "RPBE": [2.0, 3.9, 5.3], "range": [0.7, 0.6, 0.5], "range_without_RPBE": [0.7, 0.6, 0.5]}}}, "in_rev-vdW-DF2": {"apart": {"NH2*": "N to 2 Ni", "O*": "O to 3 Ni", "NH*": "N to 3 Ni", "OH*": "O to 3 Ni"}, "along_the_path": {"before": {"eV_against_the_top_on_the_structures_mesh": -1.04, "parting_N1–H2_Å": 1.03, "forming_H2–O4_Å": 2.52, "bonded": "N to 2 Ni; O to 3 Ni"}, "top": {"eV_against_the_top_on_the_structures_mesh": 0.0, "parting_N1–H2_Å": 1.35, "forming_H2–O4_Å": 1.22, "bonded": "N to 3 Ni; O to 3 Ni"}, "after": {"eV_against_the_top_on_the_structures_mesh": -0.99, "parting_N1–H2_Å": 4.03, "forming_H2–O4_Å": 0.97, "bonded": "N to 3 Ni; O to 3 Ni"}}, "at_the_top": {"bonds_to_the_slab_Å": {"N1–Ni(s)": [1.88, 1.95, 2.0], "O4–Ni(s)": [1.87, 1.92, 2.07]}, "own_bonds_Å": {"N1–H2": 1.35, "N1–H3": 1.03, "H2–O4": 1.22}, "bader_charge_e": -1.21, "bader_charges_e": {"N1": -1.13, "H2": 0.53, "H3": 0.38, "O4": -0.99}, "work_function_eV": {"clean": 5.33, "with_it": 5.09}, "d_band_centre_of_the_bonded_atoms_when_clean_eV": -1.46, "moment_of_the_cell_μB": {"clean": 41.45, "with_it": 41.5}, "largest_move_of_a_slab_atom_Å": 0.14, "wavenumbers_cm-1": "1526i 223 324 329 443 486 504 650 697 1048 1471 3320", "structure_Å": "N1 0.00 0.00 1.33; H2 0.71 -1.10 1.64; H3 -0.41 0.35 2.21; O4 1.29 -2.13 1.32; Ni(s) -1.32 0.69 0.08; Ni(s) -0.21 -1.50 0.03; Ni(s) 1.18 0.76 0.09; Ni(s) 1.16 -3.62 0.11; Ni(s) 2.48 -1.45 0.04"}}, "run_times": ["a search for a fragment's poses with the learned potential PET-MAD (67 atoms): 70 s on 16 vCPUs (AMD EPYC).", "a search for a step's saddles with the learned potential PET-MAD (68 atoms): 397 s on 16 vCPUs (AMD EPYC).", "rev-vdW-DF2 search for a saddle and its ends in our DFT code, with the learned potential PET-MAD choosing the steps (68 atoms): 1,030 s on 16 vCPUs (AMD EPYC).", "rev-vdW-DF2 relaxation of a slab in our DFT code (64 atoms): 78 s on 16 vCPUs (AMD EPYC).", "rev-vdW-DF2 single point on a slab in our DFT code, with a search for lower electronic states, 3 runs (64 to 68 atoms): 145 to 331 s each on 16 vCPUs (AMD EPYC, Intel Xeon).", "r²SCAN+rVV10 single point on a slab in our DFT code, with a search for lower electronic states, 2 runs (64 to 68 atoms): 534 to 550 s each on 16 vCPUs (AMD EPYC, Intel Xeon).", "optB88-vdW single point on a slab in our DFT code, with a search for lower electronic states, 2 runs (64 to 68 atoms): 158 to 289 s each on 16 vCPUs (AMD EPYC, Intel Xeon).", "RPBE single point on a slab in our DFT code, with a search for lower electronic states, 2 runs (64 to 68 atoms): 107 to 316 s each on 16 vCPUs (AMD EPYC, Intel Xeon).", "searches for saddles and their ends with a learned potential, and not DFT (68 atoms): 14 s on one shared H100.", "rev-vdW-DF2 force constants of an adsorbate by finite differences in our DFT code (68 atoms): 886 s on 16 vCPUs (Intel Xeon)."]}